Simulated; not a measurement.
{"formula": "La2Ag5Zn5", "space_group": "Pmmm", "property": "optical response and colour of a metal", "method": {"name": "r²SCAN", "program": "dft", "known_error": "In our tests on 21 metals, its reflectance near 633 nm missed the measured one by 4 percentage points in the median, but by 19 to 28 in copper, TiN and AuAl₂, and in an earlier test by 38 in VN."}, "notes": ["The spectrum is that of independent particles, without local fields or spin–orbit coupling. The free electrons' damping isn't calculated, but taken as 0.1 eV. The transitions between bands are smeared by 0.1 eV, and their lifetimes, which would smooth peaks and dips, are left out.", "A reflectance is a flat surface's at normal incidence, and the colour is that of its mirror reflection in daylight. They and ε are means over polarisations. The film is free-standing and has that mean ε, and the sunlight is AM1.5G. The sphere is far smaller than the wavelength, and a value for a range is a mean over photon energy.", "r²SCAN puts the filled d bands of Ag too high, so any transitions from them begin too low, in a true metal by some tenths of an eV. r²SCAN misplaces the f levels of La, so the transitions from or to them are unreliable.", "The lowest plasmon is taken as the first energy at which ε₁ rises through zero with an ε₂ under 2, or under 5 if that zero is sharp. The strongest peak of energy loss can lie far higher. Over 8 eV ε₁ often grazes zero, so the plasmon can be many eV wide, and another zero could have counted. Its energy hasn't been tested against measurement."], "values": {"unscreened_plasma_energy_of_free_electrons_eV": 4.41, "least_unscreened_plasma_energy_over_polarisations_eV": 3.42, "polarisation_of_plasmon_and_onset": "along a", "lowest_plasmon_eV": 10.49, "interband_onset_eV": null, "reflectance_percent": {"450 nm": 57, "550 nm": 65, "633 nm": 68, "650 nm": 69}, "permittivity_at_633_nm": {"ε1": -11, "ε2": 14}, "interband_ε2": {"0.5 eV": 88, "0.75 eV": 64, "1 eV": 41, "1.25 eV": 29, "1.5 eV": 21, "2 eV": 13, "3 eV": 7.5, "5 eV": 6.1}, "plasmonic_quality_−ε1/ε2_at_633_nm": 0.78, "colour_CIELAB": {"L*": 84, "a*": 0, "b*": 7, "C*": 7}, "sunlight_absorbed_by_an_opaque_piece_percent": 31, "daylight_through_a_10_nm_film_percent": 33, "width_of_hyperbolic_range_eV": 0.0, "absorption_of_a_small_sphere_in_water_um2_per_um3": {"400 to 700 nm": 26, "700 to 1350 nm": 3.9}, "mean_interband_ε2_from_800_to_2500_nm": 46}, "structure": {"cell": {"a": 4.311, "b": 5.681, "c": 9.579}, "sites": [["La", "1a", 0, 0, 0], ["La", "1g", 0, 0.5, 0.5], ["Ag", "1d", 0.5, 0, 0.5], ["Ag", "4v", 0.5, 0.2505, 0.2433], ["Zn", "1f", 0.5, 0.5, 0], ["Zn", "2q", 0, 0, 0.3343], ["Zn", "2r", 0, 0.5, 0.1564]], "relaxed_in": "r²SCAN", "starting_structure": "a calculated one from the Alexandria database"}, "ground_state": {"method": "r²SCAN", "program": "dft", "energy_above_hull_meV_per_atom": 23, "magnetic_order": "none"}, "notes_on_the_results": {"notes": ["The free electrons' plasma energy is 4.41 eV (5.8 along a, 3.6 along b and 3.4 along c). The plasmon is given for light polarised along a, where the crystal conducts best. That polarisation's ε₁ first rises through zero at 3.33 eV, but with an ε₂ of 4.7 that is too damped to count as a plasmon. With such a loss a zero counts only if its width is under a fifth of its energy, and this one's width is 1.06 eV. The lowest zero that is sharp, or has little loss, is the plasmon at 10.49 eV.", "For light polarised along a, the ε₂ of the transitions between bands is already over 1 at 0.3 eV, the lowest energy that is looked at, so no onset is given. A clear window, in which it stays under 1 just above the plasmon, is looked for only where the plasmon lies under 5 eV.", "At 633 nm, depending on the polarisation, it reflects 73% along a, 65% along b and 66% along c, a contrast of 8 points.", "The absorption of a small sphere of it in water has no strong, clear peak between 0.5 and 5 eV, but rises to 79 μm² per μm³ by 5 eV. The sphere's plasmon needs ε₁ near −3.5 and a small ε₂.", "From 3.33 eV to 3.81 eV, ε₁ is negative for one polarisation and positive for another, and that is the widest of several such stretches. But to count as hyperbolic it has to be larger in size than ε₂ in both, and no such range is 0.05 eV wide. Within that stretch it comes nearest at 3.60 eV, where ε is 1.4 + 6.5i along a, −2.0 + 6.9i along b and −2.7 + 6.5i along c.", "The remaining notes are on the crystal's structure and ground state.", "Another structure of this formula, one from Alexandria in space group Pmmm too but with its atoms arranged differently, lies 19 meV per atom below the crystal."]}, "run_times": {"this_property": ["r²SCAN single point with independent-particle optics (12 atoms, 240 k-points, 60-point k-mesh for the optics, 183 bands, k·p interpolation between the k-points): 2.6 min on 4 vCPUs (Intel Xeon)."]}}